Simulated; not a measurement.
{"formula": "ZnGa2S4", "space_group": "P-42m", "property": "point defect", "of": {"defect": "Zn on Ga's site"}, "method": {"name": "r²SCAN supercell at one k-point, searched from several starting structures in PBEsol, corrected for its size, and set against HSE06's band edges", "program": "VASP 6.6.1, with our DFT code for the band edges and the permittivity, and pydefect 0.10.1 for the correction", "known_error": "This sort of defect wasn't checked systematically, but donors' levels deeper than 0.1 eV were 0.4 eV from measured ones on average, and anion vacancies' 0.6 eV, and localised holes were up to 0.8 eV too deep; formation energies were 0.5 eV off for Schottky and Frenkel pairs, nearly all in halides, and a like calculation of neutral oxygen vacancies was 0.8 eV off."}, "notes": ["Charges from +1 to −1 were calculated, in a supercell of 56 atoms whose images lie 10.8 Å apart. There, at one mean-value k-point, away from Γ, VASP relaxed nine defect structures with PBEsol, and then, with r²SCAN, the best at each charge that the defect held. A relaxation stops, often at its first step in the second functional, once it is predicted to gain under 4 meV more in the first or 8 meV in the second, and that gain is counted. One that runs out of steps may have up to 50 meV left. The size correction (after Kumagai and Oba) uses a static permittivity of 8.5 to 9.1 by axis.", "The remaining notes are on the crystal's structure and ground state.", "A real form can lie above another if it is made at high pressure or temperature. DFT can also misrank two forms, as r²SCAN puts rutile above anatase, and hcp Co above bcc.", "The gap in r²SCAN is typically 20 to 30% too narrow, by our tests."], "caution": "Some of these results are doubtful; see the notes after them.", "structure": {"cell": {"a": 5.191, "c": 5.387}, "sites": [["Zn", "1a", 0, 0, 0], ["Ga", "2f", 0.5, 0, 0.5], ["S", "4n", 0.2621, 0.2621, 0.2453]], "relaxed_in": "r²SCAN", "starting_structure": "a calculated one from the Materials Project"}, "values": {"host_band_gap_eV": 3.17, "stable_charges": [0, -1], "further_charges_may_be_stable": true, "transition_levels": [{"charges": "0/-1", "above_valence_band_eV": 0.72, "below_conduction_band_eV": 2.45, "kind": "hole localised at the defect"}], "formation_energy_with_fermi_level_at_valence_band_top_eV": {"0": 1.22, "-1": 1.95}, "formation_energy_with_fermi_level_in_mid_gap_eV": 0.36, "growth_for_these_energies": {"favours_the_defect": "most", "chemical_potentials_from_elements_at_0_K_eV": {"Zn": -1.96, "Ga": -2.11}, "in_equilibrium_with": ["elemental S", "solid ZnS from the Materials Project"]}, "opposite_growth": {"chemical_potentials_from_elements_at_0_K_eV": {"Zn": -1.16, "Ga": -0.6}, "in_equilibrium_with": ["solid Ga₂S₃ from the Materials Project", "solid GaS from the Materials Project"], "adds_to_formation_energy_eV": 0.7}, "unpaired_electrons": {"0": 1, "-1": 0}, "capture_of_a_carrier": {"charge_before": 0, "captures": "electron", "zero_phonon_line_eV": 2.45, "relaxation_energy_eV": 0.43, "mean_phonon_energy_meV": 26, "huang_rhys_factor": 17.0, "classical_barrier_to_nonradiative_capture_eV": 2.35, "emission_peak_if_radiative_eV": 2.02, "emission_width_at_300_K_eV": 0.37}}, "ground_state": {"method": "r²SCAN", "program": "our DFT code", "energy_above_hull_meV_per_atom": 9, "magnetic_order": "none"}, "notes_on_the_results": {"notes": ["Aligned by the mean electrostatic potential, HSE06's valence-band top lies 0.42 eV below r²SCAN's, and its conduction-band bottom 0.21 eV above r²SCAN's, whose gap is 2.55 eV with the supercell's settings. Unless it is said below, a deep level stays put while those edges move, so its depth changes by that edge's shift.", "At the level (0/−1) the hole is localised on a single S (one with 1 Ga and 2 Zn neighbours). Its energy is taken from the orbital that it empties, in the distorted cell with that orbital filled, since r²SCAN would spread it out, and moves with the valence-band top from r²SCAN to HSE06. It isn't known whether the defect can turn positive, since no starting structure put a second hole into the first one's distortion.", "At a charge of −1, it has 4 S at 2.33 Å, where Ga had 4 S at 2.29 Å. At a charge of 0 the defect has the localised hole. 52% of its orbital is on one S, with 19% in all on two more S nearby. The first S's bond to Ga, of 2.24 Å, lengthens by 0.08 Å, and its 2 bonds to Zn, of 2.29 to 2.33 Å, lengthen by between 0.04 and 0.06 Å. The S moves 0.25 Å relative to those neighbours.", "At a charge of 0 the defect can capture an electron from the conduction-band bottom, which frees 2.45 eV. The atoms then move, by 2.7 amu^½ Å in mass-weighted distance, and give 0.43 eV to phonons, so the emission peaks at 2.02 eV. Of that relaxation, 0.13 eV is the correction for the cell's size, mostly for the ions' polarisation beyond it. The motion and its forces are only those within the cell. By the forces that set off that motion, the phonons' mean energy is 26 meV, and so the Huang–Rhys factor is 17. That makes the band 0.25 eV wide at half its height in the cold, and 0.37 eV at 300 K. The two states' parabolas cross 2.3 eV up, which is the classical barrier to capture without light. Any error in HSE06's gap passes into these energies. Stiff modes rule the phonons' mean energy, so the Huang–Rhys factor is a lower bound. In our tests in GaN, this method's emission peaks were 0.15 to 0.9 eV too low.", "With the Fermi level at the valence-band top, the formation energy is 2.24 eV at a charge of +1. By these runs that charge is never stable, and in a larger cell the defect may not keep it.", "With the Fermi level less than 1.23 eV below the conduction-band bottom its energy is below zero, so it would form until it had pushed the Fermi level back.", "Only the nearest neighbours are listed, so longer bonds may be left out. HSE06 often makes so wide a gap too narrow, by a few tenths of an eV or, in the widest, by over 2 eV, so levels may lie further from one edge or both than is given, and one just inside the true gap may be missed. The edges' error also passes into the formation energies of charged states, and of those with a shallow or localised carrier.", "The remaining notes are on the crystal's structure and ground state.", "The crystal lies 9 meV per atom above another structure of this formula, one from the Materials Project in space group I-4."]}, "run_times": {"this_property": ["Our DFT code, r²SCAN single point (7 atoms, 54 k-points): 8 s on 4 vCPUs (Intel Xeon).", "Our DFT code, HSE06 single point with band energies, 2 runs (7 atoms, 54 k-points): 19 s (bands at 1 k-point) and 43 s (bands at 4 k-points) on 16 vCPUs (Intel Xeon).", "Our DFT code, r²SCAN single point with band energies (7 atoms, 128 k-points, bands at 4 k-points): 9 s on 4 vCPUs (Intel Xeon).", "Our DFT code, r²SCAN DFPT Γ-point phonons, permittivity and Born charges with their ground state (7 atoms, 96 k-points, further k-points of its own for the field's response): 44 s on 4 vCPUs (AMD EPYC 9R45).", "pydefect, finite-size charge corrections, 14 runs: 2 to 4 s each on 4 vCPUs, summing to 34 s.", "Its runs, timed or not, include those on the perfect crystal, and any on an element, but not those behind its hull of competing phases."]}}